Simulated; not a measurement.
{"formula": "Al23B50", "space_group": "P-1", "property": "electric field gradients and quadrupole couplings", "method": {"name": "r²SCAN", "program": "dft", "known_error": "In our tests on 74 crystals, 83 quadrupole couplings of various elements lay typically 10% from the measured ones, and within 25% four times in five, though small ones can be far off."}, "notes": ["The gradients are for atoms at rest. Vzz is the tensor's principal value of largest size. A coupling is the size of eQVzz/h, for the isotope's tabulated quadrupole moment Q (Stone, IAEA, INDC(NDS)-0833, 2021). A site's number counts its element's sites in the structure's order."], "caution": "Some of these results are doubtful; see the notes after them.", "structure": {"cell": {"a": 6.101, "b": 10.211, "c": 10.198, "alpha": 95.7, "beta": 96.84, "gamma": 95.44}, "sites": [["Al", "1a", 0, 0, 0], ["Al", "2i", 0.0397, 0.5991, 0.119], ["Al", "2i", 0.1207, 0.802, 0.3622], ["Al", "2i", 0.1565, 0.3943, 0.4726], ["Al", "2i", 0.1952, 0.9955, 0.6031], ["Al", "2i", 0.2314, 0.6071, 0.7213], ["Al", "2i", 0.2818, 0.1984, 0.8415], ["Al", "2i", 0.3068, 0.8012, 0.9532], ["Al", "2i", 0.3567, 0.3949, 0.0836], ["Al", "2i", 0.3896, 0.0069, 0.2007], ["Al", "2i", 0.4419, 0.5985, 0.3203], ["Al", "2i", 0.4675, 0.1992, 0.4331], ["B", "2i", 0.0199, 0.6332, 0.8936], ["B", "2i", 0.0197, 0.9661, 0.2269], ["B", "2i", 0.0602, 0.2334, 0.0128], ["B", "2i", 0.0605, 0.5679, 0.3462], ["B", "2i", 0.0982, 0.8311, 0.1351], ["B", "2i", 0.1003, 0.1666, 0.4672], ["B", "2i", 0.14, 0.4337, 0.2532], ["B", "2i", 0.1399, 0.7667, 0.5865], ["B", "2i", 0.1795, 0.0331, 0.3739], ["B", "2i", 0.18, 0.3665, 0.7072], ["B", "2i", 0.22, 0.9671, 0.8265], ["B", "2i", 0.2213, 0.6339, 0.4922], ["B", "2i", 0.2595, 0.2323, 0.6148], ["B", "2i", 0.2603, 0.5657, 0.9479], ["B", "2i", 0.298, 0.8332, 0.7335], ["B", "2i", 0.3, 0.1668, 0.0662], ["B", "2i", 0.34, 0.4334, 0.8538], ["B", "2i", 0.3397, 0.7661, 0.1871], ["B", "2i", 0.3805, 0.3669, 0.3066], ["B", "2i", 0.383, 0.0348, 0.9721], ["B", "2i", 0.4202, 0.6329, 0.0937], ["B", "2i", 0.4198, 0.9657, 0.4276], ["B", "2i", 0.4584, 0.233, 0.2134], ["B", "2i", 0.4584, 0.5661, 0.5466], ["B", "2i", 0.4997, 0.1665, 0.6665]], "relaxed_in": "r²SCAN", "starting_structure": "a calculated one from the Materials Project"}, "values": {"sites": {"Al1": {"Vzz_1e21_V_per_m2": -0.61, "asymmetry": 0.28, "Vzz_axis": "at 50° to its shortest bond (to B)", "isotope": "27Al", "quadrupole_coupling_size_MHz": 2.17, "highest_NQR_line_MHz": 0.643}, "Al2": {"Vzz_1e21_V_per_m2": 0.31, "asymmetry": 0.77, "Vzz_axis": "at 43° to its shortest bond (to B)", "isotope": "27Al", "quadrupole_coupling_size_MHz": 1.11, "highest_NQR_line_MHz": 0.306}, "Al3": {"Vzz_1e21_V_per_m2": 0.3, "asymmetry": 0.16, "Vzz_axis": "at 24° to its shortest bond (to B)", "isotope": "27Al", "quadrupole_coupling_size_MHz": 1.06, "highest_NQR_line_MHz": 0.317}, "Al4": {"Vzz_1e21_V_per_m2": -0.33, "asymmetry": 0.43, "Vzz_axis": "at 46° to its shortest bond (to B)", "isotope": "27Al", "quadrupole_coupling_size_MHz": 1.17, "highest_NQR_line_MHz": 0.339}, "Al5": {"Vzz_1e21_V_per_m2": 0.26, "asymmetry": 0.77, "Vzz_axis": "at 45° to its shortest bond (to B)", "isotope": "27Al", "quadrupole_coupling_size_MHz": 0.934, "highest_NQR_line_MHz": 0.257}, "Al6": {"Vzz_1e21_V_per_m2": -0.26, "asymmetry": 0.71, "Vzz_axis": "at 72° to its shortest bond (to B)", "isotope": "27Al", "quadrupole_coupling_size_MHz": 0.914, "highest_NQR_line_MHz": 0.253}, "Al7": {"Vzz_1e21_V_per_m2": -0.23, "asymmetry": 0.46, "Vzz_axis": "at 66° to its shortest bond (to B)", "isotope": "27Al", "quadrupole_coupling_size_MHz": 0.807, "highest_NQR_line_MHz": 0.233}, "Al8": {"Vzz_1e21_V_per_m2": -0.21, "asymmetry": 0.91, "Vzz_axis": "at 67° to its shortest bond (to B)", "isotope": "27Al", "quadrupole_coupling_size_MHz": 0.761, "highest_NQR_line_MHz": 0.204}, "Al9": {"Vzz_1e21_V_per_m2": 0.24, "asymmetry": 0.75, "Vzz_axis": "at 56° to its shortest bond (to B)", "isotope": "27Al", "quadrupole_coupling_size_MHz": 0.868, "highest_NQR_line_MHz": 0.239}, "Al10": {"Vzz_1e21_V_per_m2": -0.25, "asymmetry": 0.19, "Vzz_axis": "at 65° to its shortest bond (to B)", "isotope": "27Al", "quadrupole_coupling_size_MHz": 0.885, "highest_NQR_line_MHz": 0.264}, "Al11": {"Vzz_1e21_V_per_m2": -0.17, "asymmetry": 0.81, "Vzz_axis": "at 50° to its shortest bond (to B)", "isotope": "27Al", "quadrupole_coupling_size_MHz": 0.605, "highest_NQR_line_MHz": 0.165}, "Al12": {"Vzz_1e21_V_per_m2": -0.26, "asymmetry": 0.82, "Vzz_axis": "at 61° to its shortest bond (to B)", "isotope": "27Al", "quadrupole_coupling_size_MHz": 0.917, "highest_NQR_line_MHz": 0.25}, "B1": {"Vzz_1e21_V_per_m2": 1.07, "asymmetry": 0.08, "isotope": "11B", "quadrupole_coupling_size_MHz": 1.05, "highest_NQR_line_MHz": 0.527}, "B2": {"Vzz_1e21_V_per_m2": 1.16, "asymmetry": 0.05, "isotope": "11B", "quadrupole_coupling_size_MHz": 1.13, "highest_NQR_line_MHz": 0.567}, "B3": {"Vzz_1e21_V_per_m2": 1.17, "asymmetry": 0.05, "isotope": "11B", "quadrupole_coupling_size_MHz": 1.15, "highest_NQR_line_MHz": 0.575}, "B4": {"Vzz_1e21_V_per_m2": 1.14, "asymmetry": 0.02, "isotope": "11B", "quadrupole_coupling_size_MHz": 1.12, "highest_NQR_line_MHz": 0.559}, "B5": {"Vzz_1e21_V_per_m2": 1.21, "asymmetry": 0.05, "isotope": "11B", "quadrupole_coupling_size_MHz": 1.19, "highest_NQR_line_MHz": 0.594}, "B6": {"Vzz_1e21_V_per_m2": 1.13, "asymmetry": 0.06, "isotope": "11B", "quadrupole_coupling_size_MHz": 1.11, "highest_NQR_line_MHz": 0.554}, "B7": {"Vzz_1e21_V_per_m2": 1.12, "asymmetry": 0.03, "isotope": "11B", "quadrupole_coupling_size_MHz": 1.1, "highest_NQR_line_MHz": 0.549}, "B8": {"Vzz_1e21_V_per_m2": 1.12, "asymmetry": 0.08, "isotope": "11B", "quadrupole_coupling_size_MHz": 1.1, "highest_NQR_line_MHz": 0.551}, "B9": {"Vzz_1e21_V_per_m2": 1.11, "asymmetry": 0.07, "isotope": "11B", "quadrupole_coupling_size_MHz": 1.08, "highest_NQR_line_MHz": 0.543}, "B10": {"Vzz_1e21_V_per_m2": 1.05, "asymmetry": 0.02, "isotope": "11B", "quadrupole_coupling_size_MHz": 1.03, "highest_NQR_line_MHz": 0.513}, "B11": {"Vzz_1e21_V_per_m2": 1.17, "asymmetry": 0.04, "isotope": "11B", "quadrupole_coupling_size_MHz": 1.15, "highest_NQR_line_MHz": 0.576}, "B12": {"Vzz_1e21_V_per_m2": 1.15, "asymmetry": 0.04, "isotope": "11B", "quadrupole_coupling_size_MHz": 1.13, "highest_NQR_line_MHz": 0.565}, "B13": {"Vzz_1e21_V_per_m2": 1.15, "asymmetry": 0.06, "isotope": "11B", "quadrupole_coupling_size_MHz": 1.13, "highest_NQR_line_MHz": 0.567}, "B14": {"Vzz_1e21_V_per_m2": 1.13, "asymmetry": 0.0, "isotope": "11B", "quadrupole_coupling_size_MHz": 1.11, "highest_NQR_line_MHz": 0.554}, "B15": {"Vzz_1e21_V_per_m2": 1.2, "asymmetry": 0.06, "isotope": "11B", "quadrupole_coupling_size_MHz": 1.17, "highest_NQR_line_MHz": 0.587}, "B16": {"Vzz_1e21_V_per_m2": 1.16, "asymmetry": 0.03, "isotope": "11B", "quadrupole_coupling_size_MHz": 1.14, "highest_NQR_line_MHz": 0.571}, "B17": {"Vzz_1e21_V_per_m2": 1.1, "asymmetry": 0.02, "isotope": "11B", "quadrupole_coupling_size_MHz": 1.08, "highest_NQR_line_MHz": 0.541}, "B18": {"Vzz_1e21_V_per_m2": 1.07, "asymmetry": 0.03, "isotope": "11B", "quadrupole_coupling_size_MHz": 1.05, "highest_NQR_line_MHz": 0.523}, "B19": {"Vzz_1e21_V_per_m2": 1.11, "asymmetry": 0.09, "isotope": "11B", "quadrupole_coupling_size_MHz": 1.09, "highest_NQR_line_MHz": 0.543}, "B20": {"Vzz_1e21_V_per_m2": 1.25, "asymmetry": 0.01, "isotope": "11B", "quadrupole_coupling_size_MHz": 1.22, "highest_NQR_line_MHz": 0.611}, "B21": {"Vzz_1e21_V_per_m2": 1.09, "asymmetry": 0.01, "isotope": "11B", "quadrupole_coupling_size_MHz": 1.07, "highest_NQR_line_MHz": 0.537}, "B22": {"Vzz_1e21_V_per_m2": 1.16, "asymmetry": 0.02, "isotope": "11B", "quadrupole_coupling_size_MHz": 1.14, "highest_NQR_line_MHz": 0.569}, "B23": {"Vzz_1e21_V_per_m2": 1.19, "asymmetry": 0.04, "isotope": "11B", "quadrupole_coupling_size_MHz": 1.17, "highest_NQR_line_MHz": 0.584}, "B24": {"Vzz_1e21_V_per_m2": 1.13, "asymmetry": 0.05, "isotope": "11B", "quadrupole_coupling_size_MHz": 1.11, "highest_NQR_line_MHz": 0.557}, "B25": {"Vzz_1e21_V_per_m2": 1.1, "asymmetry": 0.04, "isotope": "11B", "quadrupole_coupling_size_MHz": 1.08, "highest_NQR_line_MHz": 0.541}}}, "ground_state": {"method": "r²SCAN", "program": "dft", "energy_above_hull_meV_per_atom": 0, "magnetic_order": "none"}, "notes_on_the_results": {"notes": ["At Al1, a coarser mesh of k-points changes the gradient by 9%.", "At Al2, a coarser mesh of k-points changes the gradient by 10%.", "At Al3, a coarser mesh of k-points changes the gradient by 10%.", "At Al4, a coarser mesh of k-points changes the gradient by 14%.", "At Al5, a coarser mesh of k-points changes the gradient by 12%.", "At Al6, a coarser mesh of k-points changes the gradient by 10%.", "At Al7, a coarser mesh of k-points changes the gradient by 12%.", "At Al8, a coarser mesh of k-points changes the gradient by 13%.", "At Al9, a coarser mesh of k-points changes the gradient by 12%.", "At Al10, a coarser mesh of k-points changes the gradient by 11%.", "At Al11, a coarser mesh of k-points changes the gradient by 13%.", "At Al12, a coarser mesh of k-points changes the gradient by 12%.", "By Löwdin's projections, Al1's p orbital along the axis of Vzz holds 0.49 electrons, and the two across it 0.46 each on average; Al2's p orbital along the axis of Vzz holds 0.45 electrons, and the two across it 0.49 each on average; Al4's p orbital along the axis of Vzz holds 0.49 electrons, and the two across it 0.46 each on average. These counts move charge from anions to cations, so they compare only between sites with like neighbours, and to about 0.03 electron. In our tests an imbalance of under 0.2 electron followed the gradient poorly.", "At B1, B2, B3, B4, B5, B6, B7, B8, B9, B10, B11, B12, B13, B14, B15, B16, B17, B18, B19, B20, B21, B22, B23, B24 and B25, a coarser mesh of k-points may change the gradient by up to a quarter, or by 0.04 × 10²¹ V/m² where it is small.", "Where the asymmetry is near 1, Vzz's sign and axis say little."]}, "run_times": {"this_property": ["r²SCAN single point with electric field gradients, 2 runs (73 atoms): 32 s (90 k-points) and 41 s (180 k-points) on 16 vCPUs (AMD EPYC).", "r²SCAN single point (73 atoms, 396 k-points): 3.8 min on 16 vCPUs (AMD EPYC).", "Together these used 80 vCPU-minutes."]}}